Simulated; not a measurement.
{"formula": "Ca5Ge3", "space_group": "I4/mcm", "property": "plasma frequency and Fermi velocity", "method": {"name": "r²SCAN", "program": "The DFT code and BoltzTraP2 26.3.1", "known_error": "In our tests on 28 metals, its plasma frequencies missed the measured ones by 13% in the median and were mostly too high, most of all in the magnets Fe and FeSn, at 1.7 and 2.6 times the measured."}, "notes": ["BoltzTraP2 interpolated the bands from 301 irreducible k-points. The sums over the Fermi surface are at 300 K, without spin–orbit coupling. The plasma frequency is Drude's, unscreened. All electrons are taken to have one mean free path λ, which isn't calculated. Correlations that make electrons heavier are left out."], "caution": "Some of these results are doubtful; see the notes after them.", "values": {"plasma_frequency_eV": 0.78, "rms_fermi_velocity_1e5_m_per_s": 1.9, "resistivity_times_mean_free_path_1e-16_ohm_m2": 188, "lowest_plasma_frequency_eV": 0.77, "highest_plasma_frequency_eV": 0.79, "resistivity_times_mean_free_path_along_best_axis_1e-16_ohm_m2": 167, "resistivity_times_mean_free_path_along_worst_axis_1e-16_ohm_m2": 200}, "structure": {"cell": {"a": 7.692, "c": 14.806}, "sites": [["Ca", "4c", 0, 0, 0], ["Ca", "16l", 0.1794, 0.6794, 0.139], ["Ge", "4a", 0, 0, 0.25], ["Ge", "8h", 0.3826, 0.8826, 0]], "relaxed_in": "r²SCAN", "starting_structure": "a measured one from the Crystallography Open Database"}, "ground_state": {"method": "r²SCAN", "program": "dft", "energy_above_hull_meV_per_atom": 1, "magnetic_order": "none"}, "notes_on_the_results": {"notes": ["The plasma frequency is 0.79 eV in the ab plane and 0.77 along c, with a root mean square of 0.78.", "The resistivity times λ is 200 × 10⁻¹⁶ Ω m² in the ab plane and 167 along c, with a harmonic mean of 188.", "In this method it has few carriers, whose number rests on a slight overlap of the bands, so these figures are only rough."]}, "run_times": {"this_property": ["r²SCAN single point with band energies, 7 runs (16 atoms, 5×5×5 k-mesh): from 10 s (bands at 27 k-points) to 38 s (bands at 301 k-points) on 16 vCPUs (AMD EPYC), summing to 3.2 min.", "BoltzTraP2, band interpolation and Boltzmann transport, 4 runs (16 atoms, 6 bands): from 2 s (27 irreducible k-points) to 2 s (301 irreducible k-points) on 4 vCPUs (AMD EPYC), summing to 8 s.", "Together these used 52 vCPU-minutes."]}}